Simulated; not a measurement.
{"formula": "Sc2MgZrN", "space_group": "P4/mmm", "property": "electric field gradients and quadrupole couplings", "method": {"name": "r²SCAN", "program": "dft", "known_error": "In our tests on 74 crystals, 83 quadrupole couplings of various elements lay typically 10% from the measured ones, and within 25% four times in five, though small ones can be far off."}, "notes": ["The gradients are for atoms at rest. Vzz is the tensor's principal value of largest size. A coupling is the size of eQVzz/h, for the isotope's tabulated quadrupole moment Q (Stone, IAEA, INDC(NDS)-0833, 2021)."], "caution": "Some of these results are doubtful; see the notes after them.", "structure": {"cell": {"a": 4.488, "c": 4.538}, "sites": [["Sc", "2e", 0, 0.5, 0.5], ["Mg", "1a", 0, 0, 0], ["Zr", "1c", 0.5, 0.5, 0], ["N", "1d", 0.5, 0.5, 0.5]], "relaxed_in": "r²SCAN", "starting_structure": "a calculated one from the Alexandria database"}, "values": {"sites": {"Sc": {"Vzz_1e21_V_per_m2": -5.91, "asymmetry": 0.38, "Vzz_axis": "at right angles to c (towards a neighbouring N)", "isotope": "45Sc", "quadrupole_coupling_size_MHz": 31.4, "highest_NQR_line_MHz": 6.64}, "Mg": {"Vzz_1e21_V_per_m2": 0.15, "asymmetry": 0.0, "isotope": "25Mg", "quadrupole_coupling_size_MHz": 0.727, "highest_NQR_line_MHz": 0.218}, "Zr": {"Vzz_1e21_V_per_m2": -15.4, "asymmetry": 0.0, "isotope": "91Zr", "quadrupole_coupling_size_MHz": 65.4, "highest_NQR_line_MHz": 19.6}, "N": {"Vzz_1e21_V_per_m2": -0.66, "asymmetry": 0.0, "isotope": "14N", "quadrupole_coupling_size_MHz": 0.328, "highest_NQR_line_MHz": 0.246}}}, "ground_state": {"method": "r²SCAN", "program": "dft", "energy_above_hull_meV_per_atom": 28, "magnetic_order": "none"}, "notes_on_the_results": {"notes": ["At Mg, Zr and N, a coarser mesh of k-points may change the gradient by up to a quarter, or by 0.04 × 10²¹ V/m² where it is small."]}, "run_times": {"this_property": ["r²SCAN single point with electric field gradients, 2 runs (5 atoms): 14 s (2,016 k-points) and 24 s (4,312 k-points) on 4 vCPUs (AMD EPYC)."]}}